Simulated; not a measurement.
{"subject": "A step of wet etching: the Sn–O bond of Sn(OH)–OSnOH, attacked in water by H₃O⁺ (hydrolysis), with 3 further water molecules", "context": "The cluster is a free molecule that stands for one site of SnO, with no lattice to hold it. A metal starts with at most four neighbours here, fewer than it has in many solids, and so may react far more easily than its film. Its levels include its uptake of water, which is taken to be fast, so they aren't like for like with a nonmetal's. It can take up only the case's own few waters, which it shares with any second metal, so it may still have too few. The etchant is met in acid baths. Clusters and etchants are crossed systematically, so this needn't be a workable etch, and one step's rate isn't a film's etch rate.", "cluster_smiles": "[OH][Sn][O:2][Sn:1][OH]", "etchant_smiles": "[OH3+:3]", "numbered_atoms": "1 is the centre, 2 leaves it, and 3 or an atom like it attacks. Protons on N, O, S and halogens are free to move, so the names are of the starting forms.", "total_charge": 1, "method": {"search": "A learned potential (OrbMol-v2), with a correction for the solvent that we fitted to DFT, searched at random for the complexes, intermediates and saddles, with protons passing directly or by way of the other molecules. It kept only paths on which the named etchant breaks the named bond, though a water may bind the centre too, and which leave the cluster's other bonds whole. So an attack by another of the molecules, on another bond or on a capping group may be faster. It also left out structures with a further bridge to a metal, which can be much lower. Most of that search ran on a quicker network that we taught to copy the potential, which then refined the lowest. A second search tried more of the waters on each metal, and other ways of sharing them and their protons, at the minima and saddles of the likelier paths, and a third did so again at those that then seemed to decide the barrier. DFT converged those that seemed clearly lower, and ωB97M-V chose among them. B3LYP-D4 binds each of a metal's ligands about 10 kJ/mol more weakly than ωB97M-V. That, and its liking for H₃O⁺, were then allowed for in choosing those forms, the paths and the side wells. All structures are closed shells, so no path by way of radicals, or of the solid's own electrons and holes, was searched.", "structures_and_vibrations": "B3LYP-D4 in PySCF, in a C-PCM continuum of water with SMD's radii (but at least 2 Å for metals), then converged the lowest candidates, followed each saddle downhill to both its ends by relaxations in short steps, and gave the vibrations, by differences of its forces. Its basis is def2-SVP on H to F, and def2-TZVP on heavier atoms without the main groups' f functions, with diffuse functions on N, chalcogens and halogens. Every structure, vibration and energy here is from DFT or beyond. ", "energies": "Final energies are single points by PySCF, in the def2-TZVPD basis with density fitting, in SMD's continuum of water at 25 °C, with SMD18's radii for Br and I and at least 2 Å for each metal. Elements past Kr have def2's scalar-relativistic core potentials, and there is no other relativity, no spin–orbit coupling and no counterpoise correction. The second continuum is C-PCM, with 1.2 times the van der Waals radii (1.32 Å for H, and at least 2.4 Å for metals) and no surface tensions. The values in a vacuum are on the same structures. There most ions with two or more negative charges don't bind their last electrons, which only the basis holds in. CCSD(T) is a composite estimate of its basis limit in a vacuum, with ωB97M-V's solvation energy added: Hartree–Fock in quadruple zeta, MP2's correlation extrapolated from triple and quadruple zeta (both by PySCF), and Psi4's DLPNO-CCSD(T) less its local MP2 in triple zeta, with its normal cut-offs, but for a tight one on pairs and looser ones on triples. The bases are jun-cc-pV(n+d)Z for H, B to F and Al to Cl, cc-pwCVnZ for the d block, and aug-cc-pwCVnZ less its highest diffuse shell for the heavier p block, with core potentials from Cu on. The d block's outer cores and the heavier p block's d shells are correlated, and other cores are frozen. On 14 small reactions of ours, the local approximation was 0.014 eV (0.6% of their mean size) from canonical CCSD(T) on average, and at most 0.04 eV (3%), and bound every complex a little too weakly.", "charges_and_bond_orders": "Charges, Wiberg's bond orders (both in intrinsic atomic orbitals) and frontier levels are ωB97M-V's in SMD. Atoms are numbered by their lines in that point's own structure, and angles are in degrees.", "free_energies": "A free energy adds to each method's energy the zero-point and thermal terms of a rigid rotor and harmonic oscillator, with Grimme's free-rotor entropy for soft modes, at 1 mol/L. Each state is the lowest arrangement that was found for it, with no symmetry number or entropy of conformers, so values are for one bond. Changes of conformer and of hydrogen bonds, the moves of protons away from an intermediate's centre or within the reactants' and products' complexes, and a metal's uptake of water are all taken to be fast.", "barriers_and_rates": "The barrier is the largest rise in free energy along the path, from the separate reactants, their complex, or any intermediate that is reached before that rise's top. B3LYP-D4, with estimated thermal terms, judges which minima off the path are so reached. But where such a minimum seemed deep enough to raise the barrier, and its way in lay within about 30 kJ/mol of that top, ωB97M-V at 25 °C settles it for all methods. Every method's barrier is along the path that is lowest by ωB97M-V, which needn't be its own lowest. Rates are Eyring's, with no tunnelling or recrossing. The continuum is that of pure water at 25 °C at every temperature, which is a rough stand-in for a hot or concentrated bath, and its own entropy is counted in the energy. Bringing molecules together costs a gas's entropy here, so a barrier from the separate reactants probably grows too fast with temperature, by roughly 15 kJ/mol in 100 K, and these rates give no reliable activation energy."}, "known_errors": "These calculations missed their check against measurements, in every method. On 31 measured rates of molecules in water, ωB97M-V's barriers are 13 kJ/mol (17%) off on average, which is over a hundredfold in rate. It orders 49 of 53 clearly different pairs of molecules' rates rightly, but its differences are about as far off as the measured ones are large. Against 19 etch rates of Si, Ge and their compounds, each taken as one site's barrier, it's 27 kJ/mol (30%) off, and orders only 16 of 21 clear pairs rightly, so it doesn't predict selectivities. Its 22 activation energies are 30 kJ/mol (51%) too low on average. No molecule tested an oxidation, fluoride's attack on Si, or any bond of Si or Ge but Si–O, and nothing tested HfO₂, ZrO₂, a low-k film or any III–V compound but AlN. For metals, ωB97M-V's barriers are 15 kJ/mol (29%) too low on average for eight exchanges on dissolved Al and Ga. Against nine etch rates of metals' oxides they are 44 (54%) too low, and order only 8 of 14 clear pairs rightly. Water's own path also runs in such a bath, so a barrier above water's doesn't mean that this etchant slows the step. In our own tests, three new searches in place of the one, with an earlier and less thorough way of following them up, moved 102 barriers by 4 kJ/mol (6%) on average, 13 of them by over 10, and by at most 26. Converging and vibrating the structures again in a triple-zeta basis on every atom moved 21 smaller cases' barriers by 1.2 kJ/mol (1.4%) on average, and by at most 4. The forces leave out the grid's response. Adding it, on a finer grid, moved 34 structures' free energies by 0.3 kJ/mol on average (0.4% of a typical barrier), and by at most 3.", "separate_reactants": {"about": "The zero of every level is the cluster alone at 1 mol/L, and the etchant together with its waters at 1 mol/L, each in the continuum. Its metal has taken up no more water there, so the other levels include any that it then binds.", "cluster": {"centre": "Sn4", "centre's_charge": 1.14, "centre's_neighbours": [{"atoms": "Sn4–O3", "group": "O(Sn), which leaves", "length_ang": 2.017, "bond_order": 0.79, "charge": -1.06, "hydrogen_bonds_accepted": 0}, {"atoms": "Sn4–O5", "group": "OH", "length_ang": 2.084, "bond_order": 0.65, "charge": -0.94, "hydrogen_bonds_accepted": 1, "angle_from_the_leaving_atom": 92}], "highest_filled_eV": -8.803, "lowest_empty_eV": 0.065}, "etchant_with_its_waters": {"molecules": "H₃O⁺ + 3 H₂O", "highest_filled_eV": -12.24, "imaginary_modes_counted_as_real_per_cm": ["30i"]}}, "mechanism": "hydrolysis, in which the metal's uptake of water isn't counted as a step of its own", "lowest_path_found": [{"point": "the reactants' complex", "molecules": "Sn₂H₇O₅⁺ + 2 H₂O", "free_energy_at_25_C_kJ_per_mol": {"ωB97M-V": -109.7, "PBE0-D3(BJ)": -107.7, "r²SCAN-D4": -115.2, "LC-ωPBE-D3(BJ)": -108.2, "ωB97M-V in C-PCM": -125.0}, "energy_without_thermal_terms_by_ωB97M-V_kJ_per_mol": -183.1, "centre": "Sn4", "centre's_charge": 1.15, "centre's_neighbours": [{"atoms": "Sn4–O3", "group": "OH(Sn), which leaves", "length_ang": 2.19, "bond_order": 0.46, "charge": -0.86, "hydrogen_bonds_accepted": 0}, {"atoms": "Sn4–O6", "group": "OH", "length_ang": 2.111, "bond_order": 0.58, "charge": -0.9, "hydrogen_bonds_accepted": 1, "angle_from_the_leaving_atom": 88}, {"atoms": "Sn4–O7", "group": "OH₂", "length_ang": 2.249, "bond_order": 0.4, "charge": -0.75, "hydrogen_bonds_accepted": 0, "angle_from_the_leaving_atom": 84}]}, {"point": "held point 1", "what": "No lower saddle was found for this part, in which Sn4–O5 forms and Sn4–O3 breaks. In its place this is the structure relaxed with O3–Sn4 held apart, from which DFT falls to the bonded side when it's let go.", "force_left_on_that_bond_eV_per_ang": 0.05, "free_energy_at_25_C_kJ_per_mol": {"ωB97M-V": -71.4, "PBE0-D3(BJ)": -68.6, "r²SCAN-D4": -77.8, "LC-ωPBE-D3(BJ)": -71.3, "ωB97M-V in C-PCM": -85.2}, "energy_without_thermal_terms_by_ωB97M-V_kJ_per_mol": -137.6, "centre": "Sn4", "centre's_charge": 1.14, "centre's_neighbours": [{"atoms": "Sn4–O3", "group": "OH(Sn), which leaves", "length_ang": 3.648, "bond_order": 0.04, "charge": -0.97, "hydrogen_bonds_accepted": 0}, {"atoms": "Sn4–O5", "group": "OH₂", "length_ang": 2.364, "bond_order": 0.32, "charge": -0.73, "hydrogen_bonds_accepted": 0, "angle_from_the_leaving_atom": 150}, {"atoms": "Sn4–O6", "group": "OH", "length_ang": 2.134, "bond_order": 0.54, "charge": -0.85, "hydrogen_bonds_accepted": 2, "angle_from_the_leaving_atom": 71}, {"atoms": "Sn4–O7", "group": "OH", "length_ang": 2.107, "bond_order": 0.57, "charge": -0.89, "hydrogen_bonds_accepted": 1, "angle_from_the_leaving_atom": 73}]}, {"point": "the products' complex", "molecules": "SnH₄O₃ + SnH₅O₃⁺ + H₂O", "free_energy_at_25_C_kJ_per_mol": {"ωB97M-V": -93.8, "PBE0-D3(BJ)": -94.4, "r²SCAN-D4": -103.9, "LC-ωPBE-D3(BJ)": -95.3, "ωB97M-V in C-PCM": -108.6}, "energy_without_thermal_terms_by_ωB97M-V_kJ_per_mol": -162.8, "centre": "Sn4", "centre's_charge": 1.18, "centre's_neighbours": [{"atoms": "Sn4–O3", "group": "OH(Sn), which leaves", "length_ang": 4.136, "bond_order": 0, "charge": -0.85, "hydrogen_bonds_accepted": 2}, {"atoms": "Sn4–O5", "group": "OH", "length_ang": 2.093, "bond_order": 0.61, "charge": -0.9, "hydrogen_bonds_accepted": 1}, {"atoms": "Sn4–O6", "group": "OH₂", "length_ang": 2.279, "bond_order": 0.38, "charge": -0.74, "hydrogen_bonds_accepted": 0}, {"atoms": "Sn4–O7", "group": "OH₂", "length_ang": 2.216, "bond_order": 0.43, "charge": -0.76, "hydrogen_bonds_accepted": 0}]}], "barrier": {"at_25_C_kJ_per_mol": {"ωB97M-V": 38.3, "PBE0-D3(BJ)": 39.1, "r²SCAN-D4": 37.4, "LC-ωPBE-D3(BJ)": 36.9, "ωB97M-V in C-PCM": 39.8}, "range_over_the_methods_kJ_per_mol": 2.9, "that_range_as_percent_of_ωB97M-V's_barrier": 8, "by_ωB97M-V_it_runs": "from the reactants' complex to held point 1", "its_parts_by_ωB97M-V_kJ_per_mol": {"energy_in_a_vacuum": 63.5, "the_continuum": -17.9, "zero_point_energy": -6.2, "thermal_enthalpy": -0.1, "minus_T_times_entropy": -1.0}, "the_same_rise_by_the_structures'_B3LYP-D4_kJ_per_mol": 44.3}, "rates": [{"celsius": 25, "barrier_by_ωB97M-V_kJ_per_mol": 38.3, "log10_of_the_rate_per_second_with_1_mol_per_L_of_etchant": {"ωB97M-V": 6.1, "PBE0-D3(BJ)": 5.9, "r²SCAN-D4": 6.2, "LC-ωPBE-D3(BJ)": 6.3, "ωB97M-V in C-PCM": 5.8}}, {"celsius": 80, "barrier_by_ωB97M-V_kJ_per_mol": 38.4, "log10_of_the_rate_per_second_with_1_mol_per_L_of_etchant": {"ωB97M-V": 7.2, "PBE0-D3(BJ)": 7.1, "r²SCAN-D4": 7.3, "LC-ωPBE-D3(BJ)": 7.4, "ωB97M-V in C-PCM": 7.0}}, {"celsius": 160, "barrier_by_ωB97M-V_kJ_per_mol": 38.8, "log10_of_the_rate_per_second_with_1_mol_per_L_of_etchant": {"ωB97M-V": 8.3, "PBE0-D3(BJ)": 8.2, "r²SCAN-D4": 8.4, "LC-ωPBE-D3(BJ)": 8.4, "ωB97M-V in C-PCM": 8.1}}], "net_reaction": {"about": "That bond's reaction with the neutral reagent, between separate molecules in the continuum with no explicit water, each at 1 mol/L but for water, which is pure. Against eight measured equilibria, ωB97M-V's net reactions are 28 kJ/mol (109%) too favourable for the four in which HF replaces a borate's OH, and 6 (47%) off on average for the rest.", "smiles": "O + [OH][Sn][O][Sn][OH] >> [OH][Sn][OH] + [OH][Sn][OH]", "free_energy_at_25_C_kJ_per_mol": {"ωB97M-V": -8.8, "PBE0-D3(BJ)": -6.0, "r²SCAN-D4": -8.3, "LC-ωPBE-D3(BJ)": -6.1, "CCSD(T)": -3.7, "ωB97M-V in C-PCM": 2.7}, "energy_without_thermal_terms_by_ωB97M-V_kJ_per_mol": 9.9}, "starts_in_the_search": 10274, "doubts": ["Some of these results are doubtful; see the notes after them."], "series": ["M(OH)–OMOH, in which what changes is the element M", "Sn(OH)–OSnOH with each etchant"], "structures_ang": {"the separate cluster": ["O 0.228 0.685 1.716", "Sn 0.809 2.214 0.467", "O 0.469 1.234 -1.282", "Sn 0.005 -0.604 -1.969", "O -0.589 -1.250 -0.079", "H -0.844 -2.186 -0.047", "H -0.078 -0.093 1.194"], "the reactants' complex": ["O -1.388 1.198 0.596", "Sn -2.085 -0.529 1.630", "O -2.183 -1.552 -0.290", "Sn -0.844 -1.808 -2.004", "O 2.125 1.043 -1.231", "O 0.735 -2.120 -0.639", "O -0.436 0.382 -1.695", "O 0.108 -1.113 1.623", "O 1.183 1.409 1.318", "H -0.848 0.753 -0.848", "H 1.936 1.272 -0.289", "H 1.063 -3.034 -0.639", "H 0.392 -1.565 0.743", "H -2.997 -2.077 -0.379", "H -2.025 1.931 0.607", "H 0.535 0.613 -1.632", "H 0.669 -0.303 1.688", "H 2.411 1.873 -1.642", "H 1.425 2.066 1.987", "H 0.225 1.562 1.098"], "held point 1": ["O -2.352 1.240 0.516", "Sn -2.880 -0.471 1.879", "O -2.665 -1.663 0.204", "Sn 0.221 -0.895 -1.891", "O 2.185 0.364 -2.274", "O 0.862 -1.101 0.134", "O -0.566 0.949 -1.241", "O -0.655 -0.761 2.156", "O 2.819 0.763 0.286", "H -1.603 1.102 -0.198", "H 2.887 -0.126 -2.733", "H 1.266 -1.972 0.282", "H -0.058 -0.876 1.321", "H -3.362 -2.337 0.160", "H -2.159 2.074 0.975", "H -0.851 1.497 -1.989", "H -0.221 -0.109 2.730", "H 2.561 0.629 -1.384", "H 2.476 1.594 0.646", "H 2.095 0.097 0.420"], "the products' complex": ["O -1.818 0.391 0.986", "Sn -0.967 2.271 0.594", "O -0.138 1.356 -1.150", "Sn 1.283 -2.218 0.372", "O 1.071 -1.002 2.062", "O 1.776 -0.313 -0.778", "O -0.851 -1.746 0.010", "O 0.831 1.536 1.830", "O -1.233 -0.755 -2.444", "H -2.306 0.346 1.823", "H 1.702 -1.235 2.762", "H 2.158 -0.488 -1.654", "H 1.018 0.369 -0.920", "H 0.170 2.032 -1.774", "H -1.220 -0.910 0.491", "H -1.043 -1.553 -0.952", "H 1.689 1.901 1.559", "H 0.951 0.519 1.911", "H -2.161 -0.604 -2.675", "H -0.912 0.102 -2.055"]}, "notes_on_the_results": {"doubts": ["The highest point of the climb is held point 1, and no saddle, so the barrier is only a rough one."]}, "run_times": ["search by a learned potential (OrbMol-v2) plus a model of solvation, 6 runs (13 to 20 atoms): 116 to 1,075 s each on 16 vCPUs (AMD EPYC, Intel Xeon).", "convergence of saddles, with the descents to their ends, by B3LYP-D4 in C-PCM water, in PySCF (20 atoms): 517 s on 8 vCPUs (Intel Xeon).", "relaxation of the lowest candidates by B3LYP-D4 in C-PCM water, in PySCF, 2 runs (20 atoms): 290 to 325 s each on 8 vCPUs (AMD EPYC).", "vibrations by B3LYP-D4 in C-PCM water, in PySCF, 3 runs (20 atoms): 459 to 602 s each on 16 vCPUs (AMD EPYC, Intel Xeon).", "def2-TZVPD single points in PySCF, in four functionals in SMD water, and in ωB97M-V also in C-PCM and a vacuum, 7 runs (3 to 20 atoms): 18 to 599 s each on 4 vCPUs (AMD EPYC, Intel Xeon).", "relaxed scan of a bond by B3LYP-D4 in C-PCM water, in PySCF (20 atoms): 897 s on 8 vCPUs (AMD EPYC).", "search by a learned potential (OrbMol-v2) plus a model of solvation, 3 runs (3 to 7 atoms): 10 to 157 s each on 4 vCPUs (AMD EPYC).", "relaxation of the lowest candidates by B3LYP-D4 in C-PCM water, in PySCF, 4 runs (3 to 13 atoms): 17 to 107 s each on 4 vCPUs (AMD EPYC, Intel Xeon).", "vibrations by B3LYP-D4 in C-PCM water, in PySCF, 4 runs (3 to 13 atoms): 7 to 149 s each on 4 vCPUs (AMD EPYC, Intel Xeon)."]}